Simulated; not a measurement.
{"formula": "Ta2TeO8", "space_group": "C2/m", "property": "relaxed structure and formation energy", "method": {"name": "r²SCAN", "program": "dft", "known_error": "On oxides and halides in our tests, it missed measured formation enthalpies by 0.07 eV per atom and volumes by 1% on average. Its competing phases and elements may have used any of our builds. Put on one zero, their energies agreed within 0.13 meV per atom in nine of ten, but about one magnetic run in fifty ended in another state."}, "notes": ["The values with spin–orbit coupling rest on a further run, with no atom moved. All the others leave it out.", "The hull is built from a list of measured and predicted phases of these elements, in the same method. Most of those were relaxed by a learned potential and then loosely by DFT, which in a few left the potential's cell as it was.", "In our tests the cohesive energies of 22 transition metals missed by 0.4 eV per atom on average, and a compound carries its elements' errors in proportion.", "A label such as O1 counts that element's sites, in the structure's order.", "The formation energy is relative to bcc Ta, trigonal Te and O₂ molecules.", "In a wide-gap oxide of Ti, V, Nb, Ta, Mo or W, the gap in r²SCAN is typically 0 to 15% below the measured edge of absorption, by our tests."], "values": {"formation_energy_eV_per_atom": -2.216, "energy_above_hull_meV_per_atom": 89, "cohesive_energy_eV_per_atom": 5.94, "band_gap_eV": 3.31, "gap_is_direct": false, "least_direct_gap_eV": 3.42, "density_g_per_cm3": 6.38, "volume_Å3_per_atom": 14.6, "magnetic_order": "none", "formation_energy_with_spin_orbit_eV_per_atom": -2.207, "band_gap_with_spin_orbit_eV": 3.31, "least_direct_gap_with_spin_orbit_eV": 3.43, "dimensions_of_bonding": 3, "is_polar": false, "nearest_neighbours_Å": {"Ta–O": 1.85, "Te–O": 1.89}, "neighbours": {"Ta": "5 O at 1.85 to 2.06 Å [TaO₅ trigonal bipyramid]", "Te": "6 O (2 at 1.89 and 4 at 1.91 Å) [TeO₆ octahedron]", "O1": "1 Te at 1.89 Å and 1 Ta at 1.94 Å (Te–O–Ta 143°)", "O2": "2 Ta at 1.85 and 2.06 Å (101° apart)", "O3": "1 Ta at 1.89 Å and 1 Te at 1.91 Å (Ta–O–Te 157°)"}, "shortest_distances_of_other_pairs_Å": {"Ta–Ta": 3.02}, "lowest_mixture_of_other_formulas": [{"formula": "Ta2O5", "space_group": "C2/c", "share_of_atoms": 0.636, "formation_energy_eV_per_atom": -3.09, "structure_is_by_analogy": true}, {"formula": "TeO3", "space_group": "R-3c", "share_of_atoms": 0.364, "formation_energy_eV_per_atom": -0.932, "structure_is_from": "the Materials Project"}], "energy_above_that_mixture_meV_per_atom": 89}, "structure": {"cell": {"a": 9.013, "b": 5.948, "c": 6.059, "beta": 98.52}, "sites": [["Ta", "4i", 0.3807, 0, 0.2969], ["Te", "2a", 0, 0, 0], ["O", "4i", 0.1634, 0, 0.2338], ["O", "4i", 0.3911, 0, 0.6044], ["O", "8j", 0.0985, 0.2249, 0.8501]], "relaxed_in": "r²SCAN", "before_relaxation": {"source": "a calculated one from the Alexandria database", "space_group": "C2/m", "cell": {"a": 9.124, "b": 6.161, "c": 5.509, "beta": 95.26}, "sites": [["Ta", "4i", 0.3724, 0, 0.3032], ["Te", "2a", 0, 0, 0], ["O", "4i", 0.1578, 0, 0.2572], ["O", "4i", 0.3968, 0, 0.6399], ["O", "8j", 0.1059, 0.2192, 0.8365]]}}, "notes_on_the_results": {"notes": ["DFT reaches this structure both by itself and after a learned potential has taken the relaxation's first steps. No distortion of lower symmetry was looked for, except any that an order of spins or orbitals brings, so the crystal may be unstable against one.", "Through its 5 O, Ta shares an edge with 1 Ta, and corners with 3 Te. Through its 6 O, Te shares corners with 6 Ta.", "Another structure of this formula, one from the Materials Project in space group C2/c, lies 188 meV per atom above the crystal.", "No moments survive from a start with parallel spins.", "The band gap is indirect, from the zone-boundary point k = (0, 0, 0.5) to the zone-boundary point k = (1, 0, 0). The least direct gap lies at the zone-boundary point k = (1, 0, 0). Here k is in the reciprocal axes of the conventional cell."]}, "run_times": {"relaxation_and_ground_state": ["The learned potential PET-MAD, first guess at the structure, which DFT may not use (11 atoms): 11 s on 4 vCPUs (AMD EPYC).", "r²SCAN single point, 4 runs (11 atoms): from 5 s (48 k-points) to 14 s (245 k-points) on 4 vCPUs (AMD EPYC), summing to 41 s.", "r²SCAN relaxation, 3 runs (11 atoms): from 7 s (48 k-points, 2 steps) to 15 s (60 k-points, 7 steps) on 4 vCPUs (AMD EPYC), summing to 36 s.", "r²SCAN single point with band energies (11 atoms, 60 k-points, bands at 123 k-points): 8 s on 16 vCPUs (AMD EPYC).", "r²SCAN single point with band energies (11 atoms, 60 k-points, bands at 27 k-points): 8 s on 4 vCPUs (AMD EPYC).", "r²SCAN+SOC single point with band energies (11 atoms, 48 k-points, bands at 12 k-points): 6 s on 16 vCPUs (AMD EPYC).", "Together these used 10 vCPU-minutes."]}}